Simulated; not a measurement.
{"material": "amorphous Hf₀.₉Si₀.₁O₂ on monolayer MoSe₂", "family": "amorphous insulators on monolayer channels", "design": {"channel": "MoSe2", "host": "Hf", "guest": "Si", "share": 0.1, "nitrogen": 0}, "what": "one periodic stack of amorphous Hf₀.₉Si₀.₁O₂ and monolayer MoSe₂, with two interfaces", "formula": "Hf36Mo12H8O84Se24Si4", "method": "A stack is periodic, with one perfect trigonal prismatic sheet of 12 formula units between the two faces of a film of the insulator. The film was melted and quenched alone by the learned potential PET-MAD, with every mass set to 25 u, and four hydrogens on each face, which extra anions balance (two H₂O in an oxide). Restraints kept it within 21 Å, the anions apart, and each hydrogen on an anion near its face. That potential, with D3's dispersion, laid the sheet on the film and set the stack's height. Then r²SCAN+rVV10 relaxed its atoms for up to about eight steps at Γ, and r²SCAN at one other k-point lined up the sheet and the film's middle by the potentials at their atoms. The insulator's edges are medians over 6 cells of the glass alone, which PET-MAD quenched and r²SCAN relaxed. They are from PBE0 with 1/ε∞ of exact exchange, in one snapshot of PET-MAD's zero-point and 300 K vibrations. The sheet is cut from the 2H crystal, as r²SCAN+rVV10 relaxes that. Its edges are the free sheet's in HSE06, each moved as spin–orbit coupling moves r²SCAN's. The code is our DFT code, but for the crystal, the spin–orbit shifts and the glass's ε∞, which are VASP's.", "check_against_measurements": {"summary": "This method failed its check, against 20 barriers for holes by photoemission on MoS₂ and WS₂ of one or more layers. A change of insulator was 1.31 eV off (root mean square), where 0.5 was allowed and predicting no change gives 1.28. The values were 1.0 eV off, and the worst, one each of TiO₂ and ZnO, 2.5 eV. Three changes of channel on silica were 0.95 eV off, against 0.57. Six conduction edges by internal photoemission were from 0.4 eV too low to 1.4 eV too high. These figures are from before hydrogen was tethered to the anions in the melt. The channel's gap, which the barrier for electrons subtracts, is unchecked, as are the density, the permittivity and the bonds.", "properties": {}}, "caveats": ["The barriers rest on the dipoles of the film's faces, which the potential and the assumed amount of hydrogen set, and the standard errors leave that out. The potential feels no long-range field, and nothing keeps a film unpolarised. So a stack's barriers are for the film's middle, between faces whose own can differ by 2 eV. An insulator that is grown on a sheet may meet it quite differently, and its screening of the sheet's gap isn't included.", "A stack has a gap if r²SCAN gives it over 0.3 eV at its one k-point. The others are averaged in, and the mean is unsound if they are the majority.", "By our own rule, a cell is partly crystallised if its cations' strongest Bragg peak is over half a perfect crystal's. Glassy ones have 0.15 to 0.4 of it, and some lie between.", "The hybrid's gaps of these glasses can miss those of real films by about 2 eV either way. Silica's is 9.9 eV against a measured 8.9 (Afanas'ev and Stesmans, 2000).", "The quick quench leaves defects in some films, such as molecules of water, or silicon with under four anions."], "this_stack": {"electron_barrier_ev": 2.377, "hole_barrier_ev": 2.301, "r2scan_gap_at_one_k_point_ev": 2.0}, "mean_of_all_stacks": {"electron_barrier_ev": 2.058, "hole_barrier_ev": 2.623, "percent_with_a_gap": 100.0}, "partly_crystallised": false, "strongest_bragg_peak_of_the_cations": 0.263, "closest_pair_across_without_hydrogen": {"atoms": "Se–O", "angstrom": 3.18}, "hydrogens_on_no_anion": 0, "oxygens_with_two_or_more_hydrogens": 0, "silicons_with_under_four_anions": 0, "quench_ps": 14.4, "structure_from_learned_potential": {"lattice_angstrom": [[11.46, 0.0, 0.0], [-5.73, 9.924, 0.0], [0.0, 0.0, 23.803]], "sites_fractional": [["Mo", 0.1445, 0.6419, 0.065], ["Se", 0.8113, 0.3096, 0.9952], ["Se", 0.8101, 0.3093, 0.1344], ["Mo", 0.3108, 0.9748, 0.0639], ["Se", 0.9781, 0.6424, 0.9952], ["Se", 0.9779, 0.6431, 0.134], ["Mo", 0.1454, 0.1416, 0.0638], ["Se", 0.8108, 0.8082, 0.9955], ["Se", 0.8109, 0.8086, 0.1342], ["Mo", 0.3105, 0.4745, 0.064], ["Se", 0.9779, 0.144, 0.9961], ["Se", 0.9784, 0.143, 0.1333], ["Mo", 0.4777, 0.8084, 0.0646], ["Se", 0.1438, 0.4759, 0.995], ["Se", 0.1457, 0.4758, 0.1345], ["Mo", 0.4772, 0.308, 0.0633], ["Se", 0.1441, 0.9748, 0.9943], ["Se", 0.1452, 0.9754, 0.1333], ["Mo", 0.6443, 0.6418, 0.0644], ["Se", 0.3108, 0.3083, 0.9938], ["Se", 0.3113, 0.3077, 0.1326], ["Mo", 0.8106, 0.9748, 0.0649], ["Se", 0.478, 0.6421, 0.9946], ["Se", 0.4767, 0.6404, 0.1334], ["Mo", 0.6443, 0.1422, 0.0647], ["Se", 0.3108, 0.8076, 0.9949], ["Se", 0.3117, 0.8092, 0.134], ["Mo", 0.8107, 0.4758, 0.0647], ["Se", 0.4783, 0.1413, 0.9943], ["Se", 0.4766, 0.1421, 0.1332], ["Mo", 0.978, 0.8093, 0.0645], ["Se", 0.6453, 0.4762, 0.9946], ["Se", 0.6416, 0.4741, 0.133], ["Mo", 0.9782, 0.3109, 0.0651], ["Se", 0.645, 0.9754, 0.9951], ["Se", 0.6438, 0.9752, 0.1343], ["O", 0.9895, 0.9494, 0.4934], ["O", 0.859, 0.7647, 0.6491], ["O", 0.3792, 0.1703, 0.7637], ["O", 0.6656, 0.2039, 0.3679], ["O", 0.9168, 0.9108, 0.7483], ["O", 0.6416, 0.7349, 0.563], ["Hf", 0.4802, 0.055, 0.3148], ["Hf", 0.0026, 0.0485, 0.809], ["Hf", 0.3927, 0.5497, 0.3035], ["Hf", 0.7556, 0.0576, 0.7254], ["Hf", 0.5419, 0.816, 0.5152], ["O", 0.8646, 0.4837, 0.4427], ["O", 0.1716, 0.0937, 0.6877], ["Hf", 0.6975, 0.0584, 0.4141], ["O", 0.2302, 0.4208, 0.4475], ["O", 0.5179, 0.7186, 0.7909], ["Hf", 0.3729, 0.0011, 0.4649], ["O", 0.8019, 0.0246, 0.2654], ["O", 0.6176, 0.5165, 0.6107], ["O", 0.0776, 0.7664, 0.5358], ["O", 0.4425, 0.4588, 0.7789], ["Si", 0.0421, 0.3567, 0.3271], ["O", 0.6102, 0.6474, 0.3324], ["Hf", 0.9853, 0.6779, 0.4551], ["Hf", 0.4436, 0.8349, 0.7658], ["Hf", 0.0331, 0.3095, 0.7399], ["O", 0.2181, 0.3864, 0.6984], ["Hf", 0.278, 0.2369, 0.3116], ["Hf", 0.88, 0.7209, 0.7398], ["O", 0.6781, 0.6423, 0.7362], ["O", 0.2914, 0.9026, 0.2828], ["O", 0.414, 0.7365, 0.6032], ["O", 0.9201, 0.3341, 0.2855], ["Hf", 0.1848, 0.5557, 0.4085], ["O", 0.9976, 0.2897, 0.5205], ["O", 0.7225, 0.4544, 0.3516], ["Hf", 0.2718, 0.5631, 0.6603], ["O", 0.6218, 0.1697, 0.2573], ["O", 0.3333, 0.385, 0.2569], ["Hf", 0.6586, 0.3481, 0.4305], ["O", 0.2645, 0.0538, 0.526], ["O", 0.5877, 0.9551, 0.3419], ["O", 0.1886, 0.7153, 0.6311], ["O", 0.155, 0.8896, 0.4509], ["O", 0.4747, 0.6156, 0.6875], ["O", 0.7397, 0.902, 0.6751], ["O", 0.0842, 0.5639, 0.4887], ["O", 0.1248, 0.0271, 0.3487], ["Hf", 0.8087, 0.6531, 0.3195], ["O", 0.2001, 0.5037, 0.5811], ["O", 0.5369, 0.945, 0.6988], ["O", 0.4865, 0.7259, 0.2611], ["O", 0.7626, 0.2148, 0.4725], ["O", 0.4173, 0.188, 0.3116], ["O", 0.0585, 0.4739, 0.6882], ["Hf", 0.0165, 0.726, 0.6214], ["O", 0.8268, 0.8292, 0.2855], ["O", 0.0841, 0.9374, 0.5956], ["Hf", 0.6349, 0.5416, 0.5225], ["O", 0.8222, 0.686, 0.4975], ["O", 0.9148, 0.584, 0.6926], ["O", 0.6211, 0.9995, 0.7974], ["Hf", 0.8217, 0.1172, 0.5467], ["O", 0.6624, 0.35, 0.6684], ["O", 0.3475, 0.0101, 0.6551], ["O", 0.7856, 0.5119, 0.2525], ["Hf", 0.2048, 0.3692, 0.5296], ["O", 0.4229, 0.472, 0.5172], ["O", 0.2796, 0.8511, 0.7787], ["Si", 0.5248, 0.6057, 0.7533], ["O", 0.5859, 0.4747, 0.4402], ["O", 0.0528, 0.473, 0.7942], ["Hf", 0.0949, 0.6446, 0.7429], ["O", 0.3612, 0.8896, 0.5407], ["Si", 0.1089, 0.9298, 0.5201], ["O", 0.2875, 0.6677, 0.7295], ["Hf", 0.2881, 0.1365, 0.6075], ["O", 0.0632, 0.2262, 0.3262], ["O", 0.3802, 0.6335, 0.3805], ["O", 0.9562, 0.1414, 0.6915], ["O", 0.1154, 0.6863, 0.3911], ["O", 0.1444, 0.2391, 0.7883], ["O", 0.1871, 0.4953, 0.3163], ["O", 0.7514, 0.9705, 0.4839], ["O", 0.5286, 0.951, 0.4563], ["O", 0.0099, 0.3875, 0.3894], ["O", 0.8156, 0.9629, 0.38], ["O", 0.3528, 0.6789, 0.4885], ["Hf", 0.258, 0.9932, 0.7338], ["O", 0.8236, 0.2541, 0.714], ["Hf", 0.8877, 0.3984, 0.5163], ["Hf", 0.8177, 0.8409, 0.4515], ["O", 0.9751, 0.675, 0.7963], ["O", 0.4854, 0.188, 0.4511], ["Hf", 0.6573, 0.7142, 0.6429], ["O", 0.0832, 0.8165, 0.7033], ["O", 0.8836, 0.1312, 0.7925], ["O", 0.6063, 0.7169, 0.4578], ["O", 0.1182, 0.0988, 0.2496], ["O", 0.3513, 0.9611, 0.3816], ["O", 0.8113, 0.2684, 0.5891], ["O", 0.0036, 0.7435, 0.2995], ["O", 0.9286, 0.9719, 0.8815], ["O", 0.9331, 0.5331, 0.5862], ["Hf", 0.9653, 0.9869, 0.6548], ["Hf", 0.9628, 0.0205, 0.3109], ["Hf", 0.151, 0.8623, 0.3514], ["O", 0.4828, 0.2436, 0.5832], ["O", 0.3716, 0.3966, 0.3637], ["Hf", 0.3155, 0.2922, 0.7394], ["Hf", 0.4518, 0.9268, 0.6193], ["O", 0.198, 0.2305, 0.5775], ["O", 0.1426, 0.9803, 0.8088], ["Hf", 0.6493, 0.835, 0.3043], ["Hf", 0.7498, 0.3339, 0.2961], ["Hf", 0.4379, 0.5247, 0.432], ["O", 0.6192, 0.9879, 0.5743], ["Si", 0.5504, 0.3577, 0.6315], ["O", 0.905, 0.0353, 0.5877], ["O", 0.7007, 0.4072, 0.5183], ["Hf", 0.8483, 0.3927, 0.6546], ["O", 0.8976, 0.7529, 0.3956], ["Hf", 0.2263, 0.6842, 0.5468], ["O", 0.4098, 0.3183, 0.6642], ["H", 0.7846, 0.0986, 0.2622], ["H", 0.843, 0.5483, 0.2199], ["H", 0.1087, 0.1453, 0.2177], ["H", 0.2582, 0.8731, 0.2454], ["H", 0.0204, 0.4675, 0.8319], ["H", 0.9202, 0.0106, 0.9161], ["H", 0.1114, 0.8938, 0.8267], ["H", 0.6702, 0.0161, 0.8319]]}, "structure_after_r2scan": {"lattice_angstrom": [[11.46, 0.0, 0.0], [-5.73, 9.924, 0.0], [0.0, 0.0, 23.803]], "sites_fractional": [["Mo", 0.1007, 0.6174, 0.0626], ["Se", 0.7656, 0.2839, 0.9933], ["Se", 0.7672, 0.2857, 0.133], ["Mo", 0.2663, 0.9506, 0.0628], ["Se", 0.9331, 0.6176, 0.9928], ["Se", 0.9343, 0.6186, 0.1313], ["Mo", 0.0998, 0.1167, 0.0622], ["Se", 0.7648, 0.7838, 0.9938], ["Se", 0.766, 0.7835, 0.1331], ["Mo", 0.2658, 0.4505, 0.0622], ["Se", 0.9323, 0.1184, 0.9938], ["Se", 0.9342, 0.1187, 0.1326], ["Mo", 0.4337, 0.7841, 0.0633], ["Se", 0.0993, 0.4509, 0.9925], ["Se", 0.1007, 0.4513, 0.1329], ["Mo", 0.433, 0.2838, 0.0626], ["Se", 0.1004, 0.9504, 0.9924], ["Se", 0.0993, 0.95, 0.1324], ["Mo", 0.5986, 0.6165, 0.0631], ["Se", 0.2664, 0.2836, 0.9923], ["Se", 0.2662, 0.2842, 0.1316], ["Mo", 0.7658, 0.951, 0.0637], ["Se", 0.4331, 0.6179, 0.9929], ["Se", 0.4316, 0.6157, 0.1327], ["Mo", 0.5999, 0.1176, 0.0637], ["Se", 0.2676, 0.7844, 0.9931], ["Se", 0.2666, 0.784, 0.1328], ["Mo", 0.7656, 0.4508, 0.0627], ["Se", 0.4337, 0.1171, 0.9932], ["Se", 0.4323, 0.1174, 0.1332], ["Mo", 0.9332, 0.785, 0.0624], ["Se", 0.5992, 0.4507, 0.9928], ["Se", 0.5985, 0.4499, 0.1329], ["Mo", 0.9334, 0.2857, 0.063], ["Se", 0.6, 0.9513, 0.9937], ["Se", 0.5995, 0.9508, 0.1338], ["O", 0.0025, 0.9569, 0.4941], ["O", 0.8739, 0.7728, 0.6499], ["O", 0.3914, 0.1777, 0.7655], ["O", 0.6765, 0.2105, 0.3686], ["O", 0.9339, 0.9211, 0.7474], ["O", 0.6552, 0.7434, 0.5637], ["Hf", 0.4893, 0.0583, 0.3149], ["Hf", 0.0139, 0.0526, 0.8102], ["Hf", 0.4033, 0.5538, 0.303], ["Hf", 0.7691, 0.0663, 0.7255], ["Hf", 0.5552, 0.8234, 0.516], ["O", 0.8778, 0.4919, 0.4442], ["O", 0.1866, 0.1035, 0.6883], ["Hf", 0.7092, 0.0654, 0.4143], ["O", 0.2414, 0.4301, 0.4479], ["O", 0.5358, 0.7293, 0.7905], ["Hf", 0.3864, 0.0086, 0.4655], ["O", 0.8096, 0.0279, 0.2655], ["O", 0.631, 0.525, 0.6113], ["O", 0.0902, 0.7749, 0.5365], ["O", 0.4574, 0.4678, 0.7798], ["Si", 0.0505, 0.3632, 0.3256], ["O", 0.6195, 0.6526, 0.335], ["Hf", 0.9971, 0.6854, 0.4561], ["Hf", 0.459, 0.8439, 0.7666], ["Hf", 0.0484, 0.3171, 0.7405], ["O", 0.2325, 0.3935, 0.6992], ["Hf", 0.2902, 0.2418, 0.3124], ["Hf", 0.8962, 0.7298, 0.7406], ["O", 0.6941, 0.651, 0.7368], ["O", 0.2996, 0.9092, 0.2833], ["O", 0.4279, 0.7453, 0.6043], ["O", 0.9285, 0.3435, 0.2845], ["Hf", 0.1943, 0.5612, 0.4077], ["O", 0.0112, 0.2978, 0.5216], ["O", 0.7373, 0.4629, 0.3536], ["Hf", 0.2869, 0.5703, 0.6611], ["O", 0.6303, 0.1735, 0.2578], ["O", 0.3467, 0.3891, 0.2571], ["Hf", 0.6715, 0.3558, 0.4314], ["O", 0.2793, 0.062, 0.5272], ["O", 0.5978, 0.9607, 0.3431], ["O", 0.2018, 0.7223, 0.6325], ["O", 0.1681, 0.8984, 0.452], ["O", 0.49, 0.6231, 0.6879], ["O", 0.7546, 0.9105, 0.6757], ["O", 0.0973, 0.571, 0.4891], ["O", 0.1354, 0.0347, 0.3492], ["Hf", 0.8212, 0.6599, 0.3201], ["O", 0.2162, 0.5118, 0.5817], ["O", 0.5506, 0.9507, 0.6992], ["O", 0.4997, 0.73, 0.2608], ["O", 0.776, 0.222, 0.4731], ["O", 0.4305, 0.1951, 0.3134], ["O", 0.0744, 0.4817, 0.6882], ["Hf", 0.0305, 0.735, 0.6218], ["O", 0.8364, 0.8341, 0.2863], ["O", 0.0986, 0.9463, 0.5964], ["Hf", 0.6462, 0.5481, 0.5227], ["O", 0.8331, 0.6933, 0.4976], ["O", 0.9315, 0.5935, 0.6929], ["O", 0.6351, 0.0093, 0.798], ["Hf", 0.8343, 0.1248, 0.5468], ["O", 0.6801, 0.3622, 0.6691], ["O", 0.3619, 0.019, 0.656], ["O", 0.7872, 0.516, 0.2533], ["Hf", 0.2179, 0.3768, 0.5299], ["O", 0.4349, 0.4806, 0.5176], ["O", 0.2943, 0.8597, 0.7775], ["Si", 0.5409, 0.6143, 0.7537], ["O", 0.5962, 0.4802, 0.4411], ["O", 0.0672, 0.4814, 0.7941], ["Hf", 0.1122, 0.655, 0.7424], ["O", 0.3732, 0.896, 0.5417], ["Si", 0.1234, 0.9388, 0.5205], ["O", 0.304, 0.6748, 0.7306], ["Hf", 0.3031, 0.146, 0.6084], ["O", 0.0685, 0.2311, 0.3246], ["O", 0.3901, 0.6396, 0.3802], ["O", 0.9703, 0.1511, 0.6914], ["O", 0.127, 0.6942, 0.3922], ["O", 0.1571, 0.2443, 0.789], ["O", 0.1973, 0.4999, 0.3153], ["O", 0.7645, 0.9782, 0.4845], ["O", 0.5412, 0.9587, 0.4574], ["O", 0.0192, 0.394, 0.3884], ["O", 0.8268, 0.9695, 0.3805], ["O", 0.3664, 0.6865, 0.4897], ["Hf", 0.2715, 0.0022, 0.734], ["O", 0.8386, 0.2631, 0.7148], ["Hf", 0.9016, 0.4062, 0.517], ["Hf", 0.8306, 0.8492, 0.4522], ["O", 0.9936, 0.6856, 0.7964], ["O", 0.4977, 0.1952, 0.452], ["Hf", 0.6729, 0.7228, 0.6434], ["O", 0.0978, 0.8257, 0.7035], ["O", 0.8967, 0.1356, 0.7924], ["O", 0.6186, 0.7241, 0.4585], ["O", 0.1312, 0.1047, 0.2498], ["O", 0.3621, 0.9679, 0.3824], ["O", 0.8256, 0.2766, 0.5901], ["O", 0.0152, 0.749, 0.2998], ["O", 0.9263, 0.9586, 0.8777], ["O", 0.9492, 0.5418, 0.5866], ["Hf", 0.9795, 0.9966, 0.6551], ["Hf", 0.9739, 0.0269, 0.3102], ["Hf", 0.1614, 0.8697, 0.3527], ["O", 0.4985, 0.253, 0.5843], ["O", 0.3794, 0.4013, 0.3643], ["Hf", 0.3294, 0.3003, 0.7409], ["Hf", 0.4652, 0.9349, 0.6196], ["O", 0.2127, 0.2395, 0.5784], ["O", 0.1547, 0.9858, 0.8096], ["Hf", 0.6596, 0.84, 0.3055], ["Hf", 0.7567, 0.3392, 0.2965], ["Hf", 0.4495, 0.5329, 0.4318], ["O", 0.6327, 0.9973, 0.5748], ["Si", 0.5656, 0.367, 0.6326], ["O", 0.9178, 0.0433, 0.588], ["O", 0.7137, 0.4152, 0.5189], ["Hf", 0.8651, 0.4019, 0.6553], ["O", 0.9126, 0.762, 0.3962], ["Hf", 0.2389, 0.6904, 0.5474], ["O", 0.4254, 0.3266, 0.6658], ["H", 0.792, 0.1014, 0.2603], ["H", 0.844, 0.5513, 0.2204], ["H", 0.1281, 0.1545, 0.2177], ["H", 0.2625, 0.8762, 0.2466], ["H", 0.0312, 0.4762, 0.8312], ["H", 0.8691, 0.938, 0.9098], ["H", 0.1232, 0.8977, 0.8261], ["H", 0.6865, 0.0316, 0.8322]]}, "definitions": "The barrier for holes is the channel's valence edge less the insulator's, and that for electrons is the insulator's conduction edge less the channel's. By our own rule, the glass's valence edge passes over one filled level for every 20 anions, which in oxides usually puts it 0.2 to 0.7 eV under the highest, and with nitrogen can put it further. Its conduction edge passes over up to as many empty levels that are spread over fewer than ten atoms.", "run_times": ["r²SCAN and HSE06 on the channel in our DFT code, 2 runs (3 to 12 atoms): 10 to 58 s each on 16 vCPUs (AMD EPYC).", "melt, quench and vibrations of the glass with PET-MAD, 6 runs (99 atoms): 1,576 to 2,757 s each on 4 vCPUs (AMD EPYC).", "r²SCAN relaxation of the glass in our DFT code, 6 runs (99 atoms): 158 to 299 s each on 16 vCPUs (AMD EPYC, Intel Xeon).", "levels of the glass in our DFT code, once with HSE06 and twice with dielectric-dependent PBE0, 6 runs (99 atoms): 419 to 753 s each on 16 vCPUs (AMD EPYC, Intel Xeon).", "melt and quench of the film with PET-MAD, 16 runs (132 atoms): 830 to 1,833 s each on 4 vCPUs (AMD EPYC, Intel Xeon).", "relaxation of the sheet on the film with PET-MAD and D3, 16 runs (168 atoms): 547 to 897 s each on 4 vCPUs (AMD EPYC).", "r²SCAN+rVV10 relaxation of the stack in our DFT code, 16 runs (168 atoms): 97 to 411 s each on 16 vCPUs (AMD EPYC, Intel Xeon)."]}